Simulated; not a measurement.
{"formula": "ZrGeTe4", "space_group": "Cmc2_1", "property": "point defect", "of": {"defect": "F on Te's site", "site": ["Te", "4a", 0, 0.2217, 0.4233]}, "method": {"name": "HSE06 supercell at one k-point, with the atoms held where r²SCAN+rVV10 left them after a search in PBEsol, and corrected for its size", "program": "VASP 6.6.1, with our DFT code for the band gap and the permittivities, and pydefect 0.10.1 for the correction"}, "notes": ["Charges from +3 to −1 were calculated, in a supercell of 48 atoms whose images lie 10.1 Å apart. There, at one mean-value k-point, away from Γ, VASP relaxed 18 defect structures with PBEsol, and then, with r²SCAN+rVV10, the best at each charge that the defect held. A relaxation stops, often at its first step in the second functional, once it is predicted to gain under 4 meV more in the first or 8 meV in the second, and that gain is counted. One that runs out of steps may have up to 50 meV left. The size correction (after Kumagai and Oba) uses a static permittivity of 11 to 21 by axis. Of three sites it is on the one that is lowest at a charge of +1, by 0.26 and 0.74 eV in PBEsol. Its other charges were started only there, and on another site its levels may differ. Of the four sites that Te has, only three were calculated.", "Only the nearest neighbours are listed, so longer bonds may be left out.", "A shallow level's depth isn't the hybrid's own, since the model takes its mass and permittivity from the study in r²SCAN."], "caution": "Some of these results are doubtful; see the notes after them.", "structure": {"cell": {"a": 4.007, "b": 16.194, "c": 11.078}, "sites": [["Zr", "4a", 0, 0.1529, 0], ["Ge", "4a", 0, 0.2716, 0.1911], ["Te", "4a", 0, 0.1208, 0.7264], ["Te", "4a", 0, 0.2217, 0.4233], ["Te", "4a", 0, 0.3994, 0.6859], ["Te", "4a", 0, 0.4815, 0.4698]], "relaxed_in": "r²SCAN+rVV10", "starting_structure": "a measured one from the Crystallography Open Database"}, "values": {"host_band_gap_eV": 0.75, "stable_charges": [1, 0], "further_charges_may_be_stable": true, "transition_levels": [{"charges": "+1/0", "above_valence_band_eV": 0.72, "below_conduction_band_eV": 0.02, "kind": "shallow donor"}]}, "ground_state": {"method": "r²SCAN+rVV10", "program": "our DFT code", "energy_above_hull_meV_per_atom": 0, "magnetic_order": "none"}, "notes_on_the_results": {"notes": ["VASP then ran HSE06 on three of the defect's structures and on the perfect cell, with the atoms held. Those are the states that were stable in r²SCAN or might become so, and the hybrid hasn't tested any other charge. The valence-band top is the perfect cell's highest level, moved by r²SCAN's step from its k-point to the true top, and the gap of 0.7 eV is HSE06's by our DFT code. These values leave out spin–orbit coupling, which narrows the ground state's gap by 0.09 eV.", "As the Fermi level rises through the gap, the defect's charge goes from +1 to 0. (+1/0) is shallow: no deeper state of its electron was found, and a hydrogen-like model with a calculated band mass of 0.39 free-electron masses binds it by roughly 0.021 eV. No negative state was found to be stable in the gap (though the crossing (+1/−1) lies only 0.04 eV inside the conduction band).", "Counting from the valence-band top, the study from r²SCAN+rVV10's energies, in the same gap, has (+1/0) shallow, about 0.021 eV from the conduction-band bottom by a hydrogen-like model.", "At a charge of +1, it has 2 Zr at 2.19 Å, where Te had 1 Ge at 2.70 Å and 2 Zr at 2.98 Å (of which 1 Ge is now 3.40 Å away), and lies 1.1 Å off the site.", "In HSE06 some of the charge is in a band at a charge of 0, so that state is left out.", "At a charge of −1 the extra electrons spread widely from each of the search's usual starting structures that settled in PBEsol, whose conduction band lies too low. So four distorted starting structures were relaxed again at a k-point where that band lies 0.27 eV higher. None gave a settled structure with those electrons localised in the gap. A DX centre isn't ruled out.", "These further numbers aren't settled. A state at a charge of 0 isn't counted, since some of the charge is in a band. If it is counted, then by HSE06's own states, at +1, 0 and −1, (+1/0) lies 0.09 eV inside the conduction band. The energy of so spread an electron depends on the cell. At its one k-point, the perfect crystal's lowest empty level lies 0.25 eV above the conduction-band bottom, and the electron gains up to 0.09 eV by exchange with itself.", "The remaining notes are on the crystal's structure and ground state.", "In r²SCAN+rVV10, a gap as narrow as this crystal's is often half the real one, or less."], "on_the_method": {"known_error": "Twenty donors' levels were 0.13 eV from measured ones on average, but the eight deeper than 0.1 eV were 0.3 off and the worst 1.2."}}, "run_times": {"this_property": ["Our DFT code, r²SCAN single point, 2 runs (12 atoms): 9 s (24 k-points) and 18 s (120 k-points) on 4 vCPUs (AMD EPYC).", "Our DFT code, r²SCAN single point with band energies (12 atoms, 81 k-points, bands at 100 k-points): 24 s on 16 vCPUs (AMD EPYC).", "Our DFT code, r²SCAN single point with band energies (12 atoms, 81 k-points, bands at 18 k-points): 30 s on 4 vCPUs (AMD EPYC).", "Our DFT code, HSE06 single point with band energies (12 atoms, 81 k-points, bands at 4 k-points): 2.9 min on 32 vCPUs (AMD EPYC).", "Our DFT code, r²SCAN single point with band energies (12 atoms, 81 k-points, bands at 4 k-points): 23 s on 4 vCPUs (AMD EPYC).", "Our DFT code, r²SCAN DFPT Γ-point phonons, permittivity and Born charges with their ground state (12 atoms, 120 k-points, further k-points of its own for the field's response): 3.2 min on 16 vCPUs (AMD EPYC).", "pydefect, finite-size charge corrections, 19 runs: 2 to 3 s each on 4 vCPUs, summing to 40 s.", "Its runs, timed or not, include those on the perfect crystal, and the semilocal search for the defect's structures."]}}